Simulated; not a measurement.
{"formula": "Sc3Te2Se", "space_group": "C2/m", "property": "optical response and colour of a metal", "method": {"name": "r²SCAN", "program": "dft", "known_error": "In our tests on 21 metals, its reflectance near 633 nm missed the measured one by 4 percentage points in the median, but by 19 to 28 in copper, TiN and AuAl₂, and in an earlier test by 38 in VN."}, "notes": ["The spectrum is that of independent particles, without local fields or spin–orbit coupling. The free electrons' damping isn't calculated, but taken as 0.1 eV. The transitions between bands are smeared by 0.1 eV, and their lifetimes, which would smooth peaks and dips, are left out.", "A reflectance is a flat surface's at normal incidence, and the colour is that of its mirror reflection in daylight. They and ε are means over polarisations. The film is free-standing and has that mean ε, and the sunlight is AM1.5G. The sphere is far smaller than the wavelength, and a value for a range is a mean over photon energy. The dip is the lowest clear local minimum from 390 to 750 nm, and its place is only rough.", "The lowest plasmon is taken as the first energy at which ε₁ rises through zero with an ε₂ under 2, or under 5 if that zero is sharp. The strongest peak of energy loss can lie far higher. Over 8 eV ε₁ often grazes zero, so the plasmon can be many eV wide, and another zero could have counted. Its energy hasn't been tested against measurement."], "structure": {"cell": {"a": 7.031, "b": 12.196, "c": 7.049, "beta": 109.4}, "sites": [["Sc", "4i", 0.209, 0, 0.7118], ["Sc", "8j", 0.2454, 0.1794, 0.2784], ["Te", "2a", 0, 0, 0], ["Te", "2d", 0, 0.5, 0.5], ["Te", "4g", 0, 0.3417, 0], ["Se", "4h", 0, 0.1691, 0.5]], "relaxed_in": "r²SCAN", "starting_structure": "a calculated one from the Alexandria database"}, "values": {"unscreened_plasma_energy_of_free_electrons_eV": 1.88, "least_unscreened_plasma_energy_over_polarisations_eV": 1.39, "polarisation_of_plasmon_and_onset": "in the direction in which the crystal conducts best", "lowest_plasmon_eV": 17.57, "interband_onset_eV": null, "reflectance_percent": {"450 nm": 25, "550 nm": 19, "633 nm": 35, "650 nm": 39}, "permittivity_at_633_nm": {"ε1": -0.93, "ε2": 4.9}, "dip_in_reflectance": {"wavelength_nm": 540, "reflectance_percent": 19}, "interband_ε2": {"0.5 eV": 73, "0.75 eV": 30, "1 eV": 26, "1.25 eV": 19, "1.5 eV": 11, "2 eV": 4.6, "3 eV": 5.6, "5 eV": 7.8}, "plasmonic_quality_−ε1/ε2_at_633_nm": 0.19, "colour_CIELAB": {"L*": 54, "a*": 17, "b*": -3, "C*": 17}, "sunlight_absorbed_by_an_opaque_piece_percent": 54, "daylight_through_a_10_nm_film_percent": 66, "width_of_hyperbolic_range_eV": 0.0, "absorption_of_a_small_sphere_in_water_um2_per_um3": {"400 to 700 nm": 19, "700 to 1350 nm": 12}, "mean_interband_ε2_from_800_to_2500_nm": 27}, "ground_state": {"method": "r²SCAN", "program": "dft", "energy_above_hull_meV_per_atom": 63, "magnetic_order": "none"}, "notes_on_the_results": {"notes": ["The free electrons' plasma energy is 1.88 eV (2.3 at 4° from a, 1.9 along b and 1.4 nearly perpendicular to the ab plane). The plasmon is given for light polarised in the direction in which the crystal conducts best. That polarisation's ε₁ first rises through zero at 0.22 eV, but with an ε₂ of 129 that is too damped to count as a plasmon. The lowest zero that is sharp, or has little loss, is the plasmon at 17.57 eV.", "Up to 8 eV, the mean ε₂ of the transitions between bands has a local peak of 8.8 at 4.6 eV. For light polarised in the direction in which the crystal conducts best, the ε₂ of the transitions between bands is already over 1 at 0.3 eV, the lowest energy that is looked at, so no onset is given. A clear window, in which it stays under 1 just above the plasmon, is looked for only where the plasmon lies under 5 eV.", "At 633 nm, depending on the polarisation, the reflectance runs from 32 to 40%, a contrast of 8 points.", "Between 0.5 and 5 eV, a small sphere of it in water absorbs with its most prominent peak at 1.91 eV, where its cross-section for each volume is 34 μm² per μm³ and ε is −1.4 + 4.5i for the polarisation that absorbs most. By 5 eV that cross-section has risen further, to 46. The sphere's plasmon needs ε₁ near −3.5 and a small ε₂.", "From 0.38 eV to 1.22 eV, ε₁ is negative for one polarisation and positive for another, and that is the widest of several such stretches. But to count as hyperbolic it has to be larger in size than ε₂ in both, and no such range is 0.05 eV wide. Within that stretch it comes nearest at 0.88 eV, where ε is −22 + 25i along b and 31 + 22i perpendicular to the ab plane."]}, "run_times": {"this_property": ["r²SCAN single point with independent-particle optics (12 atoms, 6×6×6 k-mesh, 110 empty bands): 43 min on 16 vCPUs (AMD EPYC)."]}}